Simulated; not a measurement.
{"formula": "Cs2PaU2S6", "space_group": "C2/m", "property": "magnetic ground state among collinear orders", "method": {"name": "r²SCAN+rVV10", "program": "dft", "known_error": "On compounds of Ce, Yb and the actinides in our tests, it told rightly whether a magnet has a net moment or is an antiferromagnet in 29 of 41, and gave moments to 30 of 43 that have no magnetic order. Its competing phases and elements may have used any of our builds. Put on one zero, their energies agreed within 0.13 meV per atom in nine of ten, but about one magnetic run in fifty ended in another state."}, "notes": ["The moments are spins alone, and a site's is that within a sphere whose radius is about 0.4 of its atom's shortest bond.", "A label such as S1 counts that element's sites, in the structure's order.", "The values with spin–orbit coupling rest on a further run, with no atom moved and the spins started along c. All the others leave it out. A small change in an actinide's spin doesn't show that the coupling matters little.", "Few compounds of Pa have been made, so a missing competing phase is likelier than usual.", "A partly filled 5f shell has several states in r²SCAN, and a calculation can end in one that is up to 0.1 eV per atom above the lowest, with another gap and another ranking of the magnetic orders.", "The moments on protactinium and uranium are the spins alone, without the orbital moment, which opposes the spin and is usually as large or larger. The real moments on protactinium and uranium, and their order, may be quite different, or they may vanish.", "r²SCAN puts the filled 5f levels of protactinium and uranium too high and the empty ones too low, so the real gap may be much wider than r²SCAN's.", "The ground state's two gaps alone don't show whether spin–orbit coupling has inverted the bands.", "With spin–orbit coupling a gap in r²SCAN+rVV10 is usually too narrow, unless the bands are inverted, so it needn't be nearer the real one than the gap without."], "caution": "Some of these results are doubtful; see the notes after them.", "values": {"magnetic_order": "ferromagnetic", "kind_of_order_is_decided_in_this_method": false, "net_moment_μB_per_formula_unit": 7.0, "magnetisation_T": 0.23, "site_moments_μB": {"Pa": 1.01, "U": 2.48, "S1": -0.03, "S2": -0.03}, "with_spin_orbit": {"sizes_of_spin_moments_μB": {"Pa": 0.92, "U": 2.34}, "net_spin_moment_μB_per_formula_unit": 6.71}, "without_it_on_the_same_k_points": {"sizes_of_spin_moments_μB": {"Pa": 1.02, "U": 2.48}, "net_spin_moment_μB_per_formula_unit": 7.0}}, "structure": {"cell": {"a": 7.07, "b": 12.209, "c": 8.559, "beta": 105.98}, "sites": [["Cs", "4g", 0, 0.1681, 0], ["Pa", "2c", 0, 0, 0.5], ["U", "4h", 0, 0.3343, 0.5], ["S", "4i", 0.2641, 0, 0.3166], ["S", "8j", 0.224, 0.164, 0.6824]], "relaxed_in": "r²SCAN+rVV10", "starting_structure": "a calculated one from the Alexandria database"}, "ground_state": {"method": "r²SCAN+rVV10", "program": "dft", "energy_above_hull_meV_per_atom": 22}, "notes_on_the_results": {"notes": ["By their coarse meshes of k-points, the list's energies can be several meV off.", "The magnetic order is undecided, since the lowest states are too close to rank with confidence. One of them has opposed spins and no net moment, and the values are for another.", "This is the lowest state found from 14 collinear starts. The list's distances and energies, per Pa or U atom, are from rougher runs with fewer k-points, on the structure relaxed from parallel spins. With the full k-points, and relaxed only where that promised a gain, the best other state lies 0.1 meV per Pa or U atom higher. The gap depends on the order: in r²SCAN+rVV10 and on the same k-points, another state, with opposed spins and no net moment, has a gap that is 0.09 eV wider. The list leaves out further states, from +31 up."]}}